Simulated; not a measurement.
{"conductor": "Ru (hcp)", "grain_boundary": "asymmetric 53° boundary (12 -10 -2 3)/(-4 -6 10 13)", "guest": "C", "series": ["One C atom in each repeat of the asymmetric 53° boundary (12 -10 -2 3)/(-4 -6 10 13) of Ru (hcp)"], "method_of_the_energies": "Plane-wave PAW DFT in our DFT code, at 0 K, without vibrations or spin–orbit coupling. The periodic cell has 288 atoms, and two boundaries about 15 Å apart, which an inversion makes alike. r²SCAN relaxed its atoms (to 0.015 eV/Å, on a coarser mesh, and without the program's test for saddles) and its third vector. The energies are single points on a mesh of 16 k-points in the whole zone, in a single layer along the normal, with a Gaussian smearing of 0.15 eV extrapolated to none, and with the search for lower electronic states on. Those in PBEsol and RPBE are on r²SCAN's structures, scaled evenly to each method's own bulk volume. The plane waves fade out smoothly around 540 eV in r²SCAN, 510 eV in PBEsol and 510 eV in RPBE. The segregation energy is the cost of moving the guest to the boundary from the perfect crystal, so a negative one favours the boundary. In the perfect crystal the guest has the lowest of 3 forms that r²SCAN relaxed, in holes that a learned potential proposed or in an atom's place. That cell is fixed, and has 144 sites and 66 k-points. Any of the host's atoms that are gained or lost count at the bulk's energy. The clean boundary has the same cutoffs and k-points.", "method_of_the_resistance": "Landauer transmission at zero bias between two semi-infinite perfect crystals, from plane-wave PAW DFT in our DFT code, in r²SCAN, PBEsol and LAK (the meta-GGA of Lebeda, Aschebrock and Kümmel), all on one structure. The junction's potential comes from a slab of 432 atoms, with about 15 Å or more of each crystal, k-points that span 38 Å or more, a Gaussian smearing of 0.1 eV and no search for lower electronic states. Each crystal's potential comes from a bulk run of its own. The plane waves fade out smoothly around 540 eV in r²SCAN, 510 eV in PBEsol and 570 eV in LAK. The conductance per area, G, is averaged over the electrons' energies at 300 K, with the atoms at rest, and is summed over 42 inequivalent k-points in r²SCAN, on a fixed mesh of 10×8. With G₁ and G₂ the perfect crystals' ballistic conductances, the specific resistance is 1/G − (1/G₁ + 1/G₂)/2, a formula that takes the arriving electrons' directions to be randomised. 1 fΩ m² is 10⁻¹⁵ Ω m². The junction is one boundary of the periodic cell, cut midway to the next on each side, and not relaxed again. The program's second, refined self-consistent run was left out.", "structure_found_by": "The clean boundary is the lowest that r²SCAN relaxed after a search on learned potentials. The learned potential PET-MAD relaxed one C atom in each of 181 of the boundary's holes, which gave 123 unlike sites that lie within 4 Å of its plane and beside a disturbed atom. This series takes that potential's three lowest, and others spread evenly over its ranks. This one was number 3 from the lowest, and r²SCAN relaxed it, with no annealing. The guests repeat with the cell.", "tests": "For three lone O and C atoms at such boundaries in Ru and Cu, finer meshes at the boundary changed the segregation energy by at most 0.025 eV (2.5%). A finer sum over k-points, with 15 Å of each crystal in place of 11, changed the added resistance by at most 3% of itself. Thicker grains weren't tested with a guest. Without one, grains about 1.7 times as thick changed the resistance by 7% in MoSi2, by 4% in Cu and by under 2% in seven other conductors. On 15 ordered grain boundaries in 11 conductors, 25 Å of each crystal in the slab changed the resistance by at most 0.5%. As a second code, SIESTA with TBtrans repeated 21 of our smaller general boundaries and faults in PBEsol, on the same structures and by the same formula. Of those, 9 had guests, and all were drawn at random. Our DFT code's whole resistance differed from SIESTA's by a median 0.9%, and by at most 19%.", "lab_check": "We found no usable measurement of what a known amount of an impurity adds to a boundary's resistance. On elemental metals' clean boundaries this method missed its lab check, as in earlier studies, since real polycrystals resisted up to several times as much. These energies haven't been compared with measurements.", "geometry": {"chosen": "At random, from the boundaries with unlike planes on the two sides that fit a small periodic cell, are turned by over 15° and lie over 10° from a symmetric one. It stands for a general boundary, but isn't a draw from a real film's.", "lower grain": {"plane": "(12 -10 -2 3)", "along_x": "[-1 -4 5 -6]"}, "upper grain": {"plane": "(-4 -6 10 13)", "along_x": "[-1 -4 5 -6]"}, "disorientation_deg": 53, "that_smallest_equivalent_rotation's_axis_from_the_boundary's_normal_deg": 54, "largest_strain_of_either_grain_in_the_plane_percent": 0.12, "r²SCAN_lattice_constants_A": [2.704, 2.704, 4.262]}, "guests_per_nm2": 0.77, "segregation_energy_eV": {"r²SCAN": -1.38, "PBEsol": -1.47, "RPBE": -1.18}, "resistance": {"r²SCAN": {"specific_resistance_fOhm_m2": 0.779, "conductance_per_fOhm_m2": 0.7091, "perfect_crystal's_ballistic_conductance_per_fOhm_m2": {"lower grain": 1.47, "upper grain": 1.73}, "percent_of_channels_reflected": {"lower grain": 51.6, "upper grain": 58.9}, "percent_that_must_reflect_for_want_of_a_channel_at_the_same_wavevector_of_this_cell": {"lower grain": 0.0, "upper grain": 15.0}, "change_in_the_resistance_on_every_other_k_point_percent": 0.8}, "PBEsol": {"specific_resistance_fOhm_m2": 0.781, "conductance_per_fOhm_m2": 0.7071, "perfect_crystal's_ballistic_conductance_per_fOhm_m2": {"lower grain": 1.46, "upper grain": 1.72}, "percent_of_channels_reflected": {"lower grain": 51.6, "upper grain": 58.8}, "percent_that_must_reflect_for_want_of_a_channel_at_the_same_wavevector_of_this_cell": {"lower grain": 0.0, "upper grain": 15.0}, "change_in_the_resistance_on_every_other_k_point_percent": 0.7}, "LAK": {"specific_resistance_fOhm_m2": 0.787, "conductance_per_fOhm_m2": 0.7059, "perfect_crystal's_ballistic_conductance_per_fOhm_m2": {"lower grain": 1.47, "upper grain": 1.73}, "percent_of_channels_reflected": {"lower grain": 51.9, "upper grain": 59.2}, "percent_that_must_reflect_for_want_of_a_channel_at_the_same_wavevector_of_this_cell": {"lower grain": 0.0, "upper grain": 15.0}, "change_in_the_resistance_on_every_other_k_point_percent": 0.8}}, "its_range_across_methods_as_percent_of_their_mean": 1.0, "resistivity_that_one_such_boundary_across_a_line_every_10_nm_would_add_uOhm_cm": {"r²SCAN": 7.79, "PBEsol": 7.81, "LAK": 7.87}, "the_clean_boundary": {"r²SCAN_energy_J_m2": 2.04, "specific_resistance_fOhm_m2": {"r²SCAN": 0.787, "PBEsol": 0.787, "LAK": 0.795}}, "added_resistance": {"fOhm_m2": {"r²SCAN": -0.007, "PBEsol": -0.007, "LAK": -0.008}, "as_percent_of_the_clean": {"r²SCAN": -0.9, "PBEsol": -0.9, "LAK": -1.0}, "agreement": "It's within our margin of 1.5% in every method.", "fOhm_m2_on_every_other_k_point": {"r²SCAN": -0.006, "PBEsol": -0.005, "LAK": -0.008}}, "the_boundary": {"about": "In r²SCAN, against the perfect crystal with as many atoms. An atom is disturbed if its dozen or so nearest neighbours lie, as a root mean square, over 0.26 Å from their places on either side. Those counts, the distances and the holes are of the host's atoms alone. A guest's neighbours reach to 1.25 times its shortest bond to another element, allowing for the atoms' sizes.", "guests": [{"height_over_the_boundary's_plane_A": 0.2, "neighbours_A": [["Ru", 2.06], ["Ru", 2.12], ["Ru", 2.15], ["Ru", 2.18], ["Ru", 2.19], ["Ru", 2.45], ["Ru", 2.52]], "Voronoi_volume_A3": 10.4, "Bader_charge_e": -0.83}], "the_guest_in_the_bulk": {"sort": "an added atom", "neighbours_A": [["Ru", 2.0], ["Ru", 2.0], ["Ru", 2.0], ["Ru", 2.0], ["Ru", 2.0], ["Ru", 2.0]], "Voronoi_volume_A3": 8.0, "Bader_charge_e": -0.9}, "farthest_that_a_host_atom_moved_A": 0.11, "with_the_guests": {"repeat's_area_A2": 129.8, "excess_volume_A3_per_A2": 0.26, "disturbed_atoms_per_nm2": 33.9, "thickness_of_their_layer_A": 5.7, "change_in_pairs_within_3.24_A_per_nm2": {"Ru–Ru": -13.9}, "shortest_distances_A": {"Ru–Ru": {"here": 2.31, "in_the_bulk": 2.64}}, "roomiest_hole's_distance_to_its_atoms_A": {"here": 2.18, "in_the_bulk": 1.89}}, "clean": {"repeat's_area_A2": 129.8, "excess_volume_A3_per_A2": 0.25, "disturbed_atoms_per_nm2": 33.9, "thickness_of_their_layer_A": 5.7, "change_in_pairs_within_3.24_A_per_nm2": {"Ru–Ru": -14.6}, "shortest_distances_A": {"Ru–Ru": {"here": 2.32, "in_the_bulk": 2.64}}, "roomiest_hole's_distance_to_its_atoms_A": {"here": 2.17, "in_the_bulk": 1.89}}}, "structure": {"repeat_in_the_plane_A": [[11.129, 0.0, 0.0], [1.6223, 11.665, 0.0]], "lower_crystal": {"fills_the_heights_below_A": 0.0, "vectors_A": [[11.129, 0.0, 0.0], [1.6223, 11.665, 0.0], [-1.6306, -4.7782, 0.208]], "atoms_A": [["Ru", 2.94, 4.907, -0.087], ["Ru", 1.634, 3.527, 1.751]]}, "atoms_between_A": [["Ru", 9.814, 6.755, 0.096], ["Ru", 1.307, 0.129, 0.12], ["Ru", 8.183, 1.978, 0.268], ["Ru", 1.295, 7.014, 0.344], ["Ru", 10.804, 2.241, 0.523], ["Ru", 8.175, 8.869, 0.525], ["Ru", 6.547, 4.092, 0.677], ["Ru", 10.784, 9.12, 0.758], ["Ru", 9.162, 4.345, 0.916], ["Ru", 6.523, 10.977, 0.922], ["Ru", 4.902, 6.185, 1.131], ["Ru", 9.147, 11.231, 1.184], ["Ru", 3.265, 1.408, 1.304], ["Ru", 7.527, 6.458, 1.373], ["Ru", 5.875, 1.68, 1.556], ["Ru", 3.246, 8.32, 1.579], ["Ru", 1.658, 3.531, 1.734], ["Ru", 5.872, 8.574, 1.784], ["Ru", 1.612, 10.414, 1.967], ["Ru", 4.285, 3.759, 1.978], ["Ru", 11.13, 5.642, 2.174], ["Ru", 4.232, 10.677, 2.234], ["Ru", 9.501, 0.843, 2.349], ["Ru", 2.617, 5.905, 2.445], ["Ru", 0.989, 1.121, 2.602], ["Ru", 9.501, 7.745, 2.635], ["Ru", 7.839, 2.967, 2.768], ["Ru", 12.099, 8.015, 2.876], ["Ru", 10.483, 3.247, 3.001], ["Ru", 7.836, 9.864, 3.036], ["Ru", 6.254, 5.043, 3.207], ["Ru", 10.455, 10.104, 3.277], ["Ru", 8.873, 5.291, 3.418], ["Ru", 4.568, 0.302, 3.445], ["Ru", 7.147, 0.563, 3.611], ["Ru", 4.58, 7.186, 3.628], ["Ru", 2.954, 2.359, 3.805], ["Ru", 7.182, 7.499, 3.827], ["Ru", 5.578, 2.622, 4.073], ["Ru", 2.91, 9.278, 4.099], ["Ru", 1.338, 4.493, 4.271], ["Ru", 5.529, 9.535, 4.315], ["Ru", 12.401, 11.388, 4.392], ["Ru", 3.992, 4.778, 4.402], ["Ru", 9.123, 1.872, 4.679], ["Ru", 10.878, 6.603, 4.704], ["Ru", 3.862, 11.643, 4.744], ["Ru", 2.291, 6.856, 4.95], ["Ru", 0.635, 2.112, 5.022], ["Ru", 9.157, 8.777, 5.145], ["Ru", 7.551, 3.868, 5.356], ["Ru", 7.434, 10.869, 5.505], ["Ru", 11.731, 9.015, 5.538], ["Ru", 10.184, 4.193, 5.578], ["Ru", 10.016, 11.22, 5.641], ["Ru", 8.514, 6.339, 5.645], ["Ru", 5.936, 6.051, 5.646], ["Ru", 4.256, 1.239, 5.933], ["Ru", 4.244, 8.089, 6.055], ["Ru", 2.829, 3.34, 6.158], ["Ru", 6.877, 8.495, 6.492], ["Ru", 5.388, 3.516, 6.664], ["Ru", 0.481, 0.374, 6.736], ["Ru", 5.014, 10.4, 6.782], ["Ru", 3.779, 5.546, 6.834], ["Ru", 6.828, 1.343, 6.862], ["Ru", 1.231, 5.268, 6.874], ["C", 10.129, 9.125, 7.03], ["Ru", 9.387, 1.8, 7.039], ["Ru", 2.501, 9.611, 7.28], ["Ru", 10.119, 6.222, 7.454], ["Ru", 7.516, 5.904, 7.757], ["Ru", 11.266, 10.821, 7.784], ["Ru", 8.65, 10.436, 7.801], ["Ru", 1.627, 2.37, 7.881], ["Ru", 5.309, 7.182, 8.109], ["Ru", 10.519, 3.787, 8.18], ["Ru", 2.612, 7.139, 8.239], ["Ru", 7.84, 3.464, 8.285], ["Ru", 4.723, 0.191, 8.346], ["Ru", 11.428, 8.298, 8.403], ["Ru", 3.679, 11.597, 8.635], ["Ru", 8.818, 8.006, 8.777], ["Ru", 5.526, 4.725, 8.859], ["Ru", 2.917, 4.467, 9.0], ["Ru", 10.836, 1.133, 9.085], ["Ru", 6.596, 9.339, 9.087], ["Ru", 8.223, 0.88, 9.161], ["Ru", 3.993, 9.053, 9.417], ["Ru", 11.855, 5.76, 9.439], ["Ru", 5.952, 2.178, 9.499], ["Ru", 9.234, 5.44, 9.716], ["Ru", 1.734, 10.272, 9.814], ["Ru", 3.31, 1.95, 9.825], ["Ru", 10.221, 10.003, 10.04], ["Ru", 6.925, 6.729, 10.098], ["Ru", 1.018, 3.186, 10.242], ["Ru", 4.265, 6.484, 10.319], ["Ru", 7.911, 11.265, 10.383], ["Ru", 9.507, 2.911, 10.467], ["Ru", 5.323, 11.036, 10.663], ["Ru", 2.008, 7.755, 10.675], ["Ru", 7.232, 4.168, 10.853], ["Ru", 10.504, 7.49, 10.858], ["Ru", 1.375, 0.631, 11.096], ["Ru", 4.632, 3.899, 11.096], ["Ru", 8.222, 8.748, 11.231], ["Ru", 9.887, 0.339, 11.321], ["Ru", 2.338, 5.173, 11.488], ["Ru", 5.61, 8.495, 11.508], ["Ru", 7.574, 1.619, 11.621], ["Ru", 10.851, 4.924, 11.748], ["Ru", 3.354, 9.744, 11.878], ["Ru", 4.97, 1.367, 11.906], ["Ru", 8.567, 6.184, 12.128], ["Ru", 11.84, 9.48, 12.134], ["Ru", 2.68, 2.625, 12.304], ["Ru", 5.946, 5.92, 12.361], ["Ru", 9.54, 10.733, 12.512], ["Ru", 11.179, 2.372, 12.552], ["Ru", 6.938, 10.487, 12.736], ["Ru", 3.647, 7.196, 12.736], ["Ru", 8.895, 3.623, 12.924], ["Ru", 1.024, 6.926, 12.974], ["Ru", 3.028, 0.082, 13.132], ["Ru", 6.272, 3.375, 13.168], ["Ru", 9.869, 8.195, 13.339], ["Ru", 2.017, 11.48, 13.38], ["Ru", 3.98, 4.637, 13.566], ["Ru", 7.249, 7.939, 13.582], ["Ru", 9.215, 1.085, 13.762], ["Ru", 1.378, 4.37, 13.802], ["Ru", 4.972, 9.198, 13.97], ["Ru", 6.616, 0.83, 13.984], ["Ru", 10.209, 5.637, 14.193], ["Ru", 2.345, 8.94, 14.216], ["Ru", 4.324, 2.088, 14.37], ["Ru", 7.595, 5.379, 14.429], ["Ru", 11.182, 10.197, 14.59], ["Ru", 1.696, 1.826, 14.631], ["Ru", 5.294, 6.643, 14.809], ["Ru", 8.57, 9.937, 14.835], ["Ru", 10.54, 3.092, 15.007], ["Ru", 2.671, 6.385, 15.052]], "upper_crystal": {"fills_the_heights_above_A": 15.129, "vectors_A": [[11.129, 0.0, 0.0], [1.6223, 11.665, 0.0], [-5.8868, -3.5539, 0.2078]], "atoms_A": [["Ru", 3.988, 4.636, 13.553], ["Ru", 2.681, 6.386, 15.042]]}}, "run_times": ["relaxations of the guest in the boundary's holes, on the learned potential PET-MAD (288 atoms): 882 s on 32 vCPUs (AMD EPYC).", "r²SCAN relaxation of the boundary with its guest, in our DFT code (288 atoms): 23 s on one H200.", "r²SCAN single points of the grains' perfect crystals, in our DFT code, 2 runs (2 atoms): 6 to 27 s each on one H200.", "r²SCAN relaxation of the clean boundary, in our DFT code (286 atoms): 12 s on one H200.", "relaxations of the guest in the perfect crystal's holes, on the learned potential PET-MAD (145 atoms): 63 s on 16 vCPUs (Intel Xeon).", "r²SCAN relaxation of the guest in the perfect crystal, in our DFT code, 3 runs (144 to 145 atoms): 190 to 307 s each on 16 vCPUs (AMD EPYC).", "r²SCAN single point of the perfect supercell, in our DFT code (144 atoms): 56 s on 16 vCPUs (AMD EPYC).", "r²SCAN single point of the guest in the perfect crystal, in our DFT code (145 atoms): 96 s on one H200.", "r²SCAN single point of the perfect supercell, in our DFT code (144 atoms): 72 s on one H200.", "PBEsol relaxation of the bulk, in our DFT code (2 atoms): 8 s on 16 vCPUs (AMD EPYC).", "PBEsol single point of the guest in the perfect crystal, in our DFT code (145 atoms): 54 s on one H200.", "PBEsol single point of the perfect supercell, in our DFT code (144 atoms): 40 s on one H200.", "RPBE relaxation of the bulk, in our DFT code (2 atoms): 9 s on 16 vCPUs (AMD EPYC).", "RPBE single point of the guest in the perfect crystal, in our DFT code (145 atoms): 67 s on one H200.", "RPBE single point of the perfect supercell, in our DFT code (144 atoms): 44 s on one H200.", "r²SCAN single point of the bicrystal with its guests, in our DFT code (288 atoms): 151 s on one H200.", "PBEsol single point of the bicrystal with its guests, in our DFT code (288 atoms): 56 s on one H200.", "PBEsol single points of the grains' perfect crystals, in our DFT code (2 atoms): 13 s on one H200.", "RPBE single point of the bicrystal with its guests, in our DFT code (288 atoms): 60 s on one H200.", "RPBE single points of the grains' perfect crystals, in our DFT code (2 atoms): 12 s on one H200.", "r²SCAN single point of the bicrystal, in our DFT code (286 atoms): 119 s on one H200.", "PBEsol single point of the bicrystal, in our DFT code (286 atoms): 53 s on one H200.", "RPBE single point of the bicrystal, in our DFT code (286 atoms): 68 s on one H200.", "r²SCAN transmission in our DFT code, 2 runs (431 to 432 atoms): 468 to 474 s each on one H200.", "PBEsol transmission in our DFT code, 2 runs (431 to 432 atoms): 419 to 435 s each on one H200.", "LAK transmission in our DFT code, 2 runs (431 to 432 atoms): 505 to 527 s each on one H200.", "r²SCAN relaxation of the boundary with its guests taken out again, in our DFT code (286 atoms): 16 s on one H200."]}